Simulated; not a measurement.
{"formula": "MgAg4Au", "space_group": "C2/m", "property": "Mössbauer parameters", "of": {"nucleus": "197Au"}, "method": {"name": "r²SCAN", "program": "dft", "known_error": "Those of linear gold(I) were 11 to 38% too small, and those of square-planar gold(III) up to 1.9 mm/s off, most of all where the measured one is near zero."}, "notes": ["Spin–orbit coupling is left out, which can move the gradients at and beside Au. In our tests it moved some heavy elements' by next to nothing, and Bi's in Bi₂Se₃ by over half."], "structure": {"cell": {"a": 9.196, "b": 4.147, "c": 5.752, "beta": 108.12}, "sites": [["Mg", "2a", 0, 0, 0], ["Ag", "4i", 0.3344, 0, 0.1668], ["Ag", "4i", 0.3331, 0, 0.6685], ["Au", "2c", 0, 0, 0.5]], "relaxed_in": "r²SCAN", "starting_structure": "a calculated one from the Alexandria database"}, "values": {"sites": {"Au": {"isomer_shift_mm_per_s": null, "quadrupole_splitting_mm_per_s": 0.74, "Vzz_1e21_V_per_m2": 6.97, "asymmetry": 0.1, "Vzz_axis": "along c (towards a neighbouring Mg)"}}}, "ground_state": {"method": "r²SCAN", "program": "dft", "energy_above_hull_meV_per_atom": 58, "magnetic_order": "none"}, "notes_on_the_results": {"notes": ["The parameters are for atoms at rest. Velocities are for the γ ray of 77.3 keV. The splitting has the sign of eQVzz, for the ground level's tabulated quadrupole moment Q of +547 mb (Stone, IAEA, INDC(NDS)-0833, 2021).", "At Au the isomer shift comes out as +2.14 mm/s.", "By Löwdin's projections in the DFT code, Au's d orbitals hold 9.81 electrons, and dxy + dx²−y² − (dxz + dyz)/2 − dz² is 0.00, with z along the axis of Vzz. These counts move charge from anions to cations, so they compare only between sites with like neighbours, and to about 0.03 electron. A positive imbalance makes Vzz more positive, but uneven p orbitals, which aren't counted, often outweigh it.", "The isomer shift is against a source in Pt, from the density at the nucleus by a straight line that is fitted to the measured shifts of 12 sites. It misses those by nearly a fifth of their range, so the shift isn't given as a value."]}, "run_times": {"this_property": ["r²SCAN single point with electric field gradients (6 atoms, 3,840 k-points): 66 s on 16 vCPUs (Intel Xeon).", "r²SCAN single point with electric field gradients on a coarser k-mesh as a check (6 atoms, 1,944 k-points): 1.8 min on 4 vCPUs (Intel Xeon).", "r²SCAN single point (6 atoms, 972 k-points): 44 s on 4 vCPUs (AMD EPYC).", "Together these used 28 vCPU-minutes."]}}